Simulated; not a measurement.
{"material": "amorphous Ge₁₆Si₁₁P₆Se₆₇", "family": "infrared chalcogenide glasses", "design": {"base": "Se", "second": "Ge", "second_percent": 16, "third": "P", "third_percent": 6, "fourth": "Si", "fourth_percent": 11}, "nominal_atomic_percent": {"Ge": 16.0, "P": 6.0, "Se": 67.0, "Si": 11.0}, "method": "One cell of this glass, which learned potentials quenched from the melt and DFT then relaxed. One cell's values scatter about the glass's. The melts were cooled under a load, which was chosen to bring six trial glasses near their measured densities. So fast a quench leaves more disorder than a real glass has, and the composition may really crystallise or unmix. VASP then calculated the cells in r²SCAN+rVV10 at one k-point, without spin. A cell counts as relaxed if no force is over 0.15 eV/Å. A learned potential proposes how the ions follow a strain or a field, and directions in which it slides are pinned. That can leave one cell's modulus a fifth too high. The moduli are Voigt's averages, an upper bound. Neighbours are counted within 0.4 Å of the sum of their covalent radii but not across four-membered rings, and their means are over the atoms. The mean bond length averages each kind of bond's median. The formation energy is from the elements' crystals and molecules, whose runs had their own cutoff and k-meshes, with no correction. The electrons' responses are plain r²SCAN's. The spectrum is of independent electrons on a finer mesh, with the empty bands raised by HSE06's shift. Tauc's line is fitted where α is 100,000 to 400,000 per cm. The index is at 1550 nm, from that spectrum alone. The index leaves out the defects' absorption, below the Tauc gap or under 0.25 eV in r²SCAN. A nearly gapless cell's index can be a fifth from the others'.", "check_against_measurements": {"summary": "Against measurements on chalcogenide films and glasses, this method's mean error, and its root-mean-square error in a change, were: density 3% low and 4% (32 cases, and 1 with no value); Young's modulus 14% low and 20% (32 cases); index 7% high and 11% (18 cases); dielectric constant κ 4% high and 24% (8 cases, and 2 with no value); Tauc gap 22% low and 29% (27 cases). Over amorphous materials of all sorts, they were 1% high and 2% for 50 bond lengths, and 1% high and 13% for 53 coordination numbers. Between like materials the Tauc gap did no better than predicting no change. There were too few cases to judge dielectric constant κ. No formation energy or thermal conductivity was compared.", "properties": {"density": {"bar": "met", "least_change_taken_as_resolved": "10%"}, "Young's modulus": {"bar": "missed, with an error in a change of 20%, against a bar of 13% and 44% for predicting no change", "least_change_taken_as_resolved": "22%"}, "refractive index": {"bar": "missed, with an error in a change of 11%, against a bar of 3.5% and 22% for predicting no change", "least_change_taken_as_resolved": "13%"}, "mean bond length": {"bar": "missed, with an error in a change of 2.7% among films, against a bar of 2% and 22% for predicting no change", "least_change_taken_as_resolved": "4%"}, "mean coordination number": {"bar": "missed, with an error in a change of 13% (15% among films), against a bar of 10% and 69% for predicting no change", "least_change_taken_as_resolved": "17%"}}, "failed": {"Tauc gap, between like materials": "an error in a change of 29%, against a bar of 9% and 24% for predicting no change"}}, "atoms_in_the_cell": {"Ge": 16, "P": 6, "Se": 67, "Si": 11}, "density_g_per_cm3": 3.761, "youngs_modulus_gpa": 12.445, "mean_coordination": 2.58, "mean_bond_length_angstrom": 2.338, "formation_energy_ev_per_atom": -0.227, "bulk_modulus_gpa": 10.862, "shear_modulus_gpa": 4.754, "failures": [], "structure_from_the_learned_potential": {"cubic_cell_side_angstrom": 14.416, "positions_angstrom": {"Ge": [[3.312, 10.661, 2.731], [5.736, 3.72, 13.878], [2.91, 8.357, 5.556], [3.766, 7.231, 9.475], [8.702, 8.902, 2.289], [2.421, 5.052, 13.642], [7.553, 3.473, 4.87], [1.451, 0.908, 3.92], [0.996, 6.242, 7.026], [12.556, 6.446, 3.372], [5.913, 6.535, 6.257], [12.091, 11.439, 10.921], [14.032, 3.442, 9.048], [0.143, 3.97, 1.897], [5.578, 10.13, 0.955], [1.885, 1.183, 7.492]], "P": [[9.503, 5.567, 2.492], [11.431, 14.327, 11.984], [4.701, 14.187, 7.665], [3.46, 1.57, 13.395], [3.81, 1.043, 1.469], [2.284, 8.271, 12.94]], "Se": [[13.731, 8.406, 4.075], [4.796, 11.036, 13.299], [3.756, 0.431, 3.813], [13.976, 12.307, 12.063], [10.786, 12.648, 4.227], [2.653, 14.009, 12.658], [0.048, 13.442, 4.564], [5.207, 8.616, 5.377], [8.473, 6.219, 13.516], [11.664, 1.206, 2.802], [12.601, 6.63, 0.982], [2.142, 12.245, 1.357], [1.951, 5.462, 1.521], [5.485, 9.002, 9.281], [1.673, 2.892, 12.882], [9.299, 13.563, 0.614], [12.454, 4.108, 7.4], [10.444, 6.356, 4.429], [7.481, 13.984, 12.132], [8.741, 3.895, 6.864], [10.088, 4.73, 10.312], [5.684, 4.872, 4.541], [0.539, 9.271, 14.054], [10.607, 1.117, 10.266], [4.678, 5.803, 13.438], [7.576, 6.813, 2.602], [13.342, 3.774, 11.31], [5.05, 13.087, 9.686], [2.178, 9.649, 11.092], [2.02, 10.401, 4.688], [8.111, 3.9, 13.613], [8.585, 12.465, 8.764], [13.595, 4.401, 3.998], [12.141, 12.323, 8.687], [12.892, 9.202, 10.721], [8.817, 3.451, 2.869], [0.817, 1.701, 1.737], [2.052, 6.245, 4.87], [12.782, 4.385, 0.364], [12.957, 12.806, 1.111], [0.083, 1.129, 9.053], [4.008, 1.894, 8.236], [12.208, 9.475, 5.477], [5.144, 2.263, 12.08], [10.491, 0.674, 6.863], [5.045, 2.981, 1.661], [8.032, 7.254, 7.075], [4.504, 5.538, 7.81], [10.11, 11.143, 12.205], [8.542, 10.049, 4.35], [13.045, 6.376, 7.307], [7.77, 9.74, 0.277], [5.536, 11.433, 2.944], [1.913, 8.367, 7.779], [2.584, 13.35, 7.186], [11.797, 1.508, 13.579], [1.155, 2.5, 5.638], [8.941, 8.312, 10.453], [10.997, 9.425, 1.865], [5.46, 14.112, 0.674], [1.234, 6.393, 12.107], [7.297, 1.6, 9.058], [1.683, 4.538, 8.538], [6.754, 5.519, 10.204], [3.865, 8.606, 1.634], [12.112, 5.72, 11.085], [7.102, 1.165, 5.241]], "Si": [[0.139, 10.122, 11.991], [8.648, 6.199, 11.241], [7.185, 7.543, 9.186], [8.411, 1.649, 7.046], [7.188, 13.85, 9.86], [9.563, 13.293, 12.764], [11.381, 0.045, 0.867], [10.441, 13.816, 8.746], [10.764, 10.398, 3.932], [12.628, 13.578, 3.229], [3.791, 12.793, 14.281]]}}, "structure_relaxed_by_dft": {"cubic_cell_side_angstrom": 14.53, "positions_angstrom": {"Ge": [[3.358, 10.706, 2.748], [5.813, 3.705, 13.959], [2.901, 8.402, 5.592], [3.7, 7.259, 9.523], [8.801, 8.992, 2.228], [2.458, 5.0, 13.729], [7.61, 3.553, 4.92], [1.468, 0.953, 3.948], [0.97, 6.258, 7.031], [12.668, 6.446, 3.36], [5.942, 6.595, 6.341], [12.201, 11.587, 11.003], [14.133, 3.488, 9.131], [0.174, 3.95, 1.909], [5.622, 10.203, 0.943], [1.909, 1.232, 7.557]], "P": [[9.596, 5.628, 2.529], [11.505, 14.44, 12.104], [4.757, 14.392, 7.808], [3.499, 1.608, 13.539], [3.889, 1.1, 1.566], [2.266, 8.303, 13.06]], "Se": [[13.848, 8.434, 3.993], [4.836, 11.192, 13.425], [3.803, 0.504, 3.866], [14.131, 12.369, 12.142], [10.954, 12.692, 4.247], [2.676, 14.142, 12.856], [0.057, 13.595, 4.593], [5.205, 8.686, 5.488], [8.564, 6.242, 13.598], [11.708, 1.188, 2.838], [12.718, 6.586, 0.968], [2.185, 12.328, 1.42], [2.015, 5.392, 1.508], [5.45, 9.009, 9.45], [1.737, 2.884, 12.852], [9.399, 13.619, 0.628], [12.551, 4.106, 7.456], [10.553, 6.389, 4.453], [7.574, 14.162, 12.274], [8.811, 3.93, 6.925], [10.247, 4.905, 10.301], [5.774, 4.991, 4.56], [0.515, 9.33, 14.132], [10.6, 1.131, 10.428], [4.719, 5.784, 13.549], [7.692, 6.897, 2.554], [13.448, 3.773, 11.4], [5.068, 13.331, 9.858], [2.173, 9.665, 11.197], [2.032, 10.438, 4.682], [8.198, 3.924, 13.707], [8.627, 12.588, 8.934], [13.724, 4.415, 4.005], [12.209, 12.517, 8.794], [12.955, 9.325, 10.768], [8.866, 3.529, 2.914], [0.722, 1.649, 1.781], [2.125, 6.254, 4.925], [12.922, 4.334, 0.372], [13.097, 12.963, 1.117], [0.096, 1.169, 9.113], [4.015, 1.977, 8.327], [12.334, 9.485, 5.415], [5.202, 2.229, 12.179], [10.484, 0.64, 6.952], [5.152, 3.016, 1.674], [8.045, 7.33, 7.181], [4.554, 5.582, 7.907], [10.206, 11.271, 12.268], [8.65, 10.138, 4.301], [13.12, 6.369, 7.207], [7.824, 9.864, 0.242], [5.601, 11.456, 2.965], [1.819, 8.41, 7.77], [2.664, 13.533, 7.246], [11.855, 1.504, 13.694], [1.176, 2.534, 5.687], [8.9, 8.406, 10.585], [11.108, 9.495, 1.814], [5.501, 14.238, 0.755], [1.241, 6.406, 12.25], [7.314, 1.626, 9.116], [1.652, 4.6, 8.603], [6.859, 5.508, 10.276], [3.903, 8.661, 1.617], [12.288, 5.774, 11.156], [7.14, 1.238, 5.277]], "Si": [[0.126, 10.165, 12.053], [8.732, 6.245, 11.32], [7.182, 7.58, 9.302], [8.438, 1.686, 7.107], [7.24, 14.015, 10.002], [9.638, 13.402, 12.892], [11.466, 0.041, 0.887], [10.461, 13.968, 8.881], [10.884, 10.45, 3.891], [12.762, 13.706, 3.248], [3.83, 12.928, 14.466]]}}, "run_times": ["melt and quench on a learned NEP in LAMMPS, and an anneal on PET-MAD-S 1.6, 6 runs (100 atoms): 958 to 1,242 s each on 4 vCPUs (AMD EPYC).", "r²SCAN+rVV10 relaxation in VASP, 6 runs (100 atoms): 321 to 1,510 s each on 16 vCPUs (AMD EPYC, Intel Xeon).", "r²SCAN response to a field in VASP, 4 runs (100 atoms): 1,529 to 4,507 s each on 16 vCPUs (AMD EPYC).", "r²SCAN+rVV10 force constants in VASP, 4 runs (100 atoms): 351 to 1,424 s each on 16 vCPUs (AMD EPYC, Intel Xeon).", "r²SCAN+rVV10 elastic constants in VASP, 6 runs (100 atoms): 840 to 1,591 s each on 16 vCPUs (AMD EPYC, Intel Xeon).", "HSE06 levels in VASP, 4 runs (100 atoms): 150 to 216 s each on 16 vCPUs (AMD EPYC).", "r²SCAN optical spectrum in VASP, 4 runs (100 atoms): 397 to 624 s each on 16 vCPUs (AMD EPYC)."]}